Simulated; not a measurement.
{"formula": "HfO2", "space_group": "Pca2_1", "property": "a dopant's or impurity's charge states, levels and formation energy", "of": {"defect": "Ce on Hf's site"}, "series": ["Guests on Hf's site in HfO2 (Pca2_1)", "Ce on Hf's site in different crystals"], "results": {"r²SCAN": {"method": {"name": "r²SCAN supercell at one k-point, searched from several starting structures in PBEsol, corrected for its size, and set against HSE06's band edges, with the energies of the states that are stable or nearly so from a larger supercell of 192 atoms", "program": "VASP 6.6.1 for the supercells and the alignment of the band edges, and our DFT code for the host's permittivities, gap in HSE06 and competing phases, with our own scripts for the search, the relaxations and the size correction", "known_error": "Levels of a 4f shell weren't checked against measurement. In r²SCAN, Eu's lay 1.1 and 2.9 eV nearer the valence band, in two crystals, than an empirical model of spectra puts them. Formation energies were checked only for 8 interstitial 3d metals in Si, and were 0.43 eV (16%) from measured ones on average, and mostly too low.", "formation_energies": "They are VASP's, all lowered by 0.11 eV, which is our DFT code's difference from it on single points at a charge of 0, each with its own elements. That is because VASP's PAW files here are lighter."}, "values": {"host_band_gap_in_HSE06_eV": 6.08, "stable_charges": [0, -1, -2], "further_charges_may_be_stable": true, "transition_levels": [{"charges": "0/-1", "above_valence_band_eV": 3.69, "below_conduction_band_eV": 2.39}, {"charges": "-1/-2", "above_valence_band_eV": 5.7, "below_conduction_band_eV": 0.38}], "formation_energy_with_fermi_level_at_valence_band_top_eV": {"0": 0.77, "-1": 4.46, "-2": 10.16}, "formation_energy_with_fermi_level_in_mid_gap_eV": 0.77, "growth_for_these_energies": {"favours_the_defect": "most", "chemical_potentials_from_elements_at_0_K_eV": {"Ce": -5.24, "Hf": -5.42}, "in_equilibrium_with": ["solid CeO₂ from the Materials Project"]}, "unpaired_electrons": {"0": 0, "-1": 1, "-2": 2}}, "bader_charges": {"method": "Bader's partition of r²SCAN's density in our DFT code, on VASP's structures and spins, in units of e. They are usually much smaller than formal charges.", "by_the_cell's_charge": {"+2": {"guest": 2.4, "atom_that_it_replaces": 2.74, "nearest_neighbours": [{"element": "O", "count": 6, "mean_charge": -1.31, "in_the_perfect_crystal": -1.37}]}, "0": {"guest": 2.41, "atom_that_it_replaces": 2.74, "nearest_neighbours": [{"element": "O", "count": 7, "mean_charge": -1.32, "in_the_perfect_crystal": -1.37}]}, "−1": {"guest": 2.13, "atom_that_it_replaces": 2.74, "nearest_neighbours": [{"element": "O", "count": 7, "mean_charge": -1.35, "in_the_perfect_crystal": -1.37}]}, "−2": {"guest": 2.03, "atom_that_it_replaces": 2.74, "nearest_neighbours": [{"element": "O", "count": 7, "mean_charge": -1.36, "in_the_perfect_crystal": -1.37}]}}}, "second_code": {"method": "Our DFT code repeated the stable states in r²SCAN as single points on VASP's structures and spins, with its own PAW files and its own energies of the elements. It then searched each for a lower electronic state, with the spin free and the atoms held. The structures, the band edges, any change in a larger supercell and any hydrogen-like estimate are taken from the first calculation, so those aren't checked. For a localised carrier only the closed shell at its structure was repeated, since its energy is taken from that.", "levels_above_valence_band": {"(0/−1)": {"VASP_eV": 3.69, "dft_eV": 3.77, "difference_as_percent_of_the_gap": 1.2}, "(−1/−2)": {"VASP_eV": 5.7, "dft_eV": 5.71, "difference_as_percent_of_the_gap": 0.2}}, "formation_energy_from_the_elements_in_mid_gap": {"VASP_eV": 1.06, "dft_eV": 0.95, "difference_as_percent": -10.5}, "search_by_charge": {"+2": "It found no state more than 0.05 eV lower.", "0": "It found no state more than 0.05 eV lower.", "−1": "It found no state more than 0.05 eV lower.", "−2": "It found no state more than 0.05 eV lower."}}, "g0w0": {"method": "Our DFT code ran G₀W₀ from r²SCAN, without spin–orbit coupling, on the host's own cell, with a k-mesh of 3×3×3, and on the defect's closed shells, with the supercell's 96 sites and one k-point. A closed shell's quasiparticle gives the level with the atoms held, and our own code corrects that for the cell's size, taking its charge as a point. VASP's energy of the relaxation that follows is added where an electron leaves, and subtracted where one arrives. A level that takes several electrons at once is the mean of its steps. These levels weren't converged in the cell's size or checked against measurements, and a d or f level can depend strongly on the functional from which G₀W₀ starts.", "host's_gap_eV": 6.45, "levels": {"(0/−1)": {"r²SCAN's_level_as_percent_of_HSE06's_gap": 61, "G₀W₀'s_level_above_its_valence_band_eV": 3.49, "as_percent_of_its_gap": 54, "steps": [{"from_charge": 0, "to_charge": -1, "G₀W₀'s_level_with_the_atoms_held_eV": 4.34, "r²SCAN's_relaxation_energy_eV": 0.83, "change_in_a_larger_supercell_eV": -0.03}]}}}}, "HSE06": {"method": {"name": "HSE06 supercell at one k-point, with the atoms relaxed from where r²SCAN left them after a search in PBEsol, and corrected for its size, with r²SCAN's changes of energy in a larger supercell of 192 atoms", "program": "Our DFT code, after the semilocal runs in VASP 6.6.1, with our own scripts for the search, the relaxations and the size correction", "known_error": "Levels of a 4f shell weren't checked against measurement. In r²SCAN, Eu's lay 1.1 and 2.9 eV nearer the valence band, in two crystals, than an empirical model of spectra puts them."}, "values": {"host_band_gap_eV": 6.09, "stable_charges": [0, -1, -2], "further_charges_may_be_stable": true, "transition_levels": [{"charges": "0/-1", "above_valence_band_eV": 3.54, "below_conduction_band_eV": 2.55}, {"charges": "-1/-2", "above_valence_band_eV": 5.93, "below_conduction_band_eV": 0.16}], "capture_of_a_carrier": {"charge_before": -1, "captures": "hole", "zero_phonon_line_eV": 3.54, "relaxation_energy_eV": 1.0, "mean_phonon_energy_meV": 75, "huang_rhys_factor": 13.4, "classical_barrier_to_nonradiative_capture_eV": 1.62, "emission_peak_if_radiative_eV": 2.54, "emission_width_at_300_K_eV": 0.68}}}, "DD-RSH-CAM": {"method": {"name": "DD-RSH-CAM supercell at one k-point, with the atoms relaxed from where r²SCAN left them after a search in PBEsol, and corrected for its size, with r²SCAN's changes of energy in a larger supercell of 192 atoms", "program": "Our DFT code, after the semilocal runs in VASP 6.6.1, with our own scripts for the search, the relaxations and the size correction", "known_error": "Levels of a 4f shell weren't checked against measurement. In r²SCAN, Eu's lay 1.1 and 2.9 eV nearer the valence band, in two crystals, than an empirical model of spectra puts them."}, "values": {"host_band_gap_eV": 7.12, "stable_charges": [0, -1, -2], "further_charges_may_be_stable": true, "transition_levels": [{"charges": "0/-1", "above_valence_band_eV": 4.32, "below_conduction_band_eV": 2.81}, {"charges": "-1/-2", "above_valence_band_eV": 6.63, "below_conduction_band_eV": 0.49}], "capture_of_a_carrier": {"charge_before": -1, "captures": "hole", "zero_phonon_line_eV": 4.32, "relaxation_energy_eV": 1.14, "mean_phonon_energy_meV": 76, "huang_rhys_factor": 15.1, "classical_barrier_to_nonradiative_capture_eV": 2.2, "emission_peak_if_radiative_eV": 3.17, "emission_width_at_300_K_eV": 0.73}}}}, "formation_energy_from_the_elements_in_mid_gap": {"about": "The guest comes from its element at 0 K, and any atom that it replaces returns to its own, so no compound limits their chemical potentials. The Fermi level is in the middle of HSE06's gap, and each method has its own lowest charge there. The elements have r²SCAN's structures and magnetic orders in each method, but for weak moments and moves worth under 0.05 eV, and any change that r²SCAN found in a larger supercell is added in each. Unless it's noted otherwise, the r²SCAN and rev-vdW-DF2 values are VASP's, shifted by our DFT code's difference from it on single points in r²SCAN. The HSE06 value comes from the same code and supercells as its levels, with no dispersion forces. The rev-vdW-DF2 value comes from single points in VASP on r²SCAN's structures and spins, at each charge within 0.5 eV of the lowest in r²SCAN. HSE06's and rev-vdW-DF2's formation energies haven't been checked against measurements. HSE06's value rests on elemental Ce and Hf, and a hybrid is poorly suited to a metal with partly filled d bands.", "r²SCAN": {"program": "VASP, shifted towards our DFT code", "charge": 0, "energy_eV": 0.95}, "HSE06": {"program": "our DFT code", "charge": 0, "energy_eV": 0.42, "by_charge_with_fermi_level_at_valence_band_top_eV": {"0": 0.42, "−1": 3.96, "−2": 9.9}}, "rev-vdW-DF2": {"program": "VASP, shifted towards our DFT code", "charge": 0, "energy_eV": 0.96}, "agreement": {"on_the_sign": "they agree", "spread_eV": 0.54, "spread_as_percent_of_the_mean_size": 70}}, "explaining_quantities": {"about": "These are for the first supercell, and the charges that came out stable, except those whose energy is only an estimate. Each functional relaxes from the last one's structure, and stops once it's predicted to gain under 8 meV more (16 in r²SCAN, after its first step), so distances may be a few hundredths of an Å off its own minimum, or still the last one's. One k-point can split bonds that should be equal, by as much as 6% for a soft centre in a narrow gap, and so a splitting of that size doesn't show a real distortion. A guest's move off its site may be false too. Orbitals are Kohn–Sham ones at the supercell's one k-point, which misses the band edges, and count from that functional's own valence-band top with no correction for the cell's charge, so they aren't transition levels. The nearest atoms needn't all be bonded.", "host_band_edges_on_r²SCAN's_structure_with_the_mean_potentials_aligned": {"r²SCAN": {"valence_band_top_eV": 0.0, "conduction_band_bottom_eV": 4.9}, "HSE06": {"valence_band_top_eV": -0.73, "conduction_band_bottom_eV": 5.36}}, "host_static_permittivity_in_r²SCAN_principal_values": [19.2, 22.0, 23.7], "r²SCAN": {"moments_and_shares": "within VASP's atomic spheres", "nearest_atoms_of_the_replaced_atom_Å": {"O": [2.03, 2.11, 2.13, 2.13, 2.14, 2.23, 2.26]}, "by_charge": {"+2": {"is_settled": false, "nearest_atoms_Å": {"O": [2.11, 2.16, 2.22, 2.31, 2.33, 2.33, 2.92]}, "guest_off_its_site_Å": 0.14, "largest_move_of_a_host_atom_Å": 0.85, "the_cell's_moment_μB": 0, "highest_filled_orbital": {"eV": -0.08, "percent_on_the_guest": 1}, "lowest_empty_orbital": {"eV": 2.09, "percent_on_the_guest": 97}}, "+1": {"is_settled": false, "nearest_atoms_Å": {"O": [2.12, 2.22, 2.27, 2.3, 2.34, 2.36, 2.37]}, "guest_off_its_site_Å": 0.11, "largest_move_of_a_host_atom_Å": 0.23, "percent_of_the_trapped_carrier_on_the_guest": 1}, "0": {"no_atom_moved_in_this_functional": true, "nearest_atoms_Å": {"O": [2.12, 2.22, 2.25, 2.26, 2.33, 2.35, 2.39]}, "guest_off_its_site_Å": 0.11, "largest_move_of_a_host_atom_Å": 0.19, "the_cell's_moment_μB": 0, "highest_filled_orbital": {"eV": -0.1, "percent_on_the_guest": 1}, "lowest_empty_orbital": {"eV": 2.29, "percent_on_the_guest": 98}}, "-1": {"nearest_atoms_Å": {"O": [2.21, 2.3, 2.35, 2.37, 2.42, 2.44, 2.44]}, "guest_off_its_site_Å": 0.12, "largest_move_of_a_host_atom_Å": 0.3, "the_cell's_moment_μB": 1, "moment_on_the_guest_μB": 0.93, "highest_filled_orbital": {"eV": 4.03, "percent_on_the_guest": 96}, "lowest_empty_orbital": {"eV": 4.95, "percent_on_the_guest": 22}}, "-2": {"nearest_atoms_Å": {"O": [2.21, 2.32, 2.35, 2.39, 2.44, 2.47, 2.48]}, "guest_off_its_site_Å": 0.17, "largest_move_of_a_host_atom_Å": 0.35, "the_cell's_moment_μB": 2, "moment_on_the_guest_μB": 1.04, "highest_filled_orbital": {"eV": 4.73, "percent_on_the_guest": 25}, "lowest_empty_orbital": {"eV": 4.99, "percent_on_the_guest": 2}}}}, "HSE06": {"moments_and_shares": "Hirshfeld's and Voronoi's, in our DFT code", "nearest_atoms_of_the_replaced_atom_Å": {"O": [2.03, 2.11, 2.13, 2.13, 2.14, 2.23, 2.25]}, "by_charge": {"+2": {"is_settled": false, "nearest_atoms_Å": {"O": [2.08, 2.13, 2.19, 2.28, 2.3, 2.32, 2.92]}, "guest_off_its_site_Å": 0.15, "largest_move_of_a_host_atom_Å": 0.88, "the_cell's_moment_μB": 0, "highest_filled_orbital": {"eV": -0.09, "percent_on_the_guest": 0}, "lowest_empty_orbital": {"eV": 4.0, "percent_on_the_guest": 89}}, "0": {"nearest_atoms_Å": {"O": [2.1, 2.2, 2.24, 2.25, 2.31, 2.34, 2.36]}, "guest_off_its_site_Å": 0.1, "largest_move_of_a_host_atom_Å": 0.16, "the_cell's_moment_μB": 0, "highest_filled_orbital": {"eV": -0.09, "percent_on_the_guest": 0}, "lowest_empty_orbital": {"eV": 4.22, "percent_on_the_guest": 94}}, "-1": {"nearest_atoms_Å": {"O": [2.2, 2.28, 2.34, 2.35, 2.4, 2.42, 2.42]}, "guest_off_its_site_Å": 0.12, "largest_move_of_a_host_atom_Å": 0.28, "the_cell's_moment_μB": 1, "moment_on_the_guest_μB": 0.98, "highest_filled_orbital": {"eV": 3.4, "percent_on_the_guest": 94}, "lowest_empty_orbital": {"eV": 6.18, "percent_on_the_guest": 2}}, "-2": {"nearest_atoms_Å": {"O": [2.23, 2.31, 2.31, 2.37, 2.38, 2.45, 2.48]}, "guest_off_its_site_Å": 0.11, "largest_move_of_a_host_atom_Å": 0.33, "the_cell's_moment_μB": 2, "moment_on_the_guest_μB": 1.13, "highest_filled_orbital": {"eV": 5.05, "percent_on_the_guest": 12}, "lowest_empty_orbital": {"eV": 6.18, "percent_on_the_guest": 2}}}}, "DD-RSH-CAM": {"moments_and_shares": "Hirshfeld's and Voronoi's, in our DFT code", "nearest_atoms_of_the_replaced_atom_Å": {"O": [2.03, 2.11, 2.12, 2.13, 2.14, 2.23, 2.27]}, "by_charge": {"+2": {"is_settled": false, "nearest_atoms_Å": {"O": [2.09, 2.12, 2.19, 2.26, 2.3, 2.33, 2.88]}, "guest_off_its_site_Å": 0.16, "largest_move_of_a_host_atom_Å": 0.9, "the_cell's_moment_μB": 0, "highest_filled_orbital": {"eV": -0.09, "percent_on_the_guest": 0}, "lowest_empty_orbital": {"eV": 5.99, "percent_on_the_guest": 53}}, "0": {"nearest_atoms_Å": {"O": [2.1, 2.2, 2.23, 2.25, 2.29, 2.34, 2.36]}, "guest_off_its_site_Å": 0.1, "largest_move_of_a_host_atom_Å": 0.15, "the_cell's_moment_μB": 0, "highest_filled_orbital": {"eV": -0.1, "percent_on_the_guest": 0}, "lowest_empty_orbital": {"eV": 6.47, "percent_on_the_guest": 87}}, "-1": {"nearest_atoms_Å": {"O": [2.19, 2.28, 2.35, 2.35, 2.41, 2.43, 2.43]}, "guest_off_its_site_Å": 0.13, "largest_move_of_a_host_atom_Å": 0.29, "the_cell's_moment_μB": 1, "moment_on_the_guest_μB": 0.99, "highest_filled_orbital": {"eV": 2.37, "percent_on_the_guest": 95}, "lowest_empty_orbital": {"eV": 7.21, "percent_on_the_guest": 1}}, "-2": {"nearest_atoms_Å": {"O": [2.23, 2.31, 2.32, 2.39, 2.39, 2.47, 2.49]}, "guest_off_its_site_Å": 0.1, "largest_move_of_a_host_atom_Å": 0.34, "the_cell's_moment_μB": 2, "moment_on_the_guest_μB": 1.13, "highest_filled_orbital": {"eV": 5.44, "percent_on_the_guest": 10}, "lowest_empty_orbital": {"eV": 7.2, "percent_on_the_guest": 2}}}}}, "structure": {"host": {"relaxed_in": "r²SCAN", "relaxed_by": "our DFT code", "cell": {"a": 5.246, "b": 5.03, "c": 5.059}, "sites": [["Hf", "4a", 0.0325, 0.2329, 0], ["O", "4a", 0.1329, 0.4299, 0.3604], ["O", "4a", 0.2322, 0.9611, 0.75]], "starting_structure": "a calculated one from the Materials Project"}, "defect_in_r²SCAN": {"supercell_vectors_Å": [[10.492, 0.0, 0.0], [5.246, -10.06, 0.0], [5.246, 0.0, -10.118]], "the_16_nearest_atoms_from_the_guest_by_charge_Å": {"+2, not settled": [["O", -0.81, 1.74, -0.88], ["O", -1.34, -1.13, 1.26], ["O", 0.79, 1.07, 1.78], ["O", 1.27, -1.34, -1.38], ["O", -1.55, -1.09, -1.35], ["O", 1.38, -1.41, 1.24], ["O", -1.88, 1.54, 1.61], ["O", 2.7, 1.09, -0.9], ["O", 0.72, 0.95, -3.23], ["Hf", 2.44, -0.02, 2.5], ["Hf", -0.21, -2.43, 2.51], ["Hf", -0.21, -2.38, -2.59], ["Hf", -2.52, -2.46, -0.06], ["O", -0.74, -3.36, -0.77], ["Hf", 2.75, -2.38, -0.07], ["Hf", -0.24, 2.69, 2.49]], "+1, not settled": [["O", -0.84, 1.74, -0.85], ["O", -1.4, -1.15, 1.29], ["O", 1.86, 0.99, -0.83], ["O", 0.76, 0.99, 1.93], ["O", 1.18, -1.49, -1.35], ["O", 1.3, -1.51, 1.27], ["O", -1.59, -1.13, -1.35], ["O", -1.93, 1.52, 1.68], ["Hf", 2.33, -0.21, 2.56], ["O", 0.61, 0.94, -3.3], ["Hf", 2.36, -0.08, -2.59], ["Hf", -0.27, -2.42, -2.56], ["Hf", -0.3, -2.48, 2.52], ["Hf", -2.59, -2.45, -0.04], ["O", -0.8, -3.42, -0.74], ["Hf", 2.7, -2.42, -0.06]], "0": [["O", -0.85, 1.75, -0.85], ["O", -1.39, -1.15, 1.28], ["O", 0.66, 0.96, 1.93], ["O", 1.86, 0.98, -0.83], ["O", 1.16, -1.5, -1.36], ["O", 1.33, -1.46, 1.27], ["O", -1.61, -1.14, -1.35], ["O", -1.96, 1.54, 1.67], ["Hf", 2.37, -0.08, 2.52], ["O", 0.59, 0.93, -3.3], ["Hf", 2.35, -0.08, -2.59], ["Hf", -0.29, -2.45, 2.52], ["Hf", -0.29, -2.42, -2.57], ["Hf", -2.6, -2.45, -0.04], ["O", -0.82, -3.42, -0.76], ["Hf", 2.69, -2.41, -0.05]], "-1": [["O", -0.87, 1.83, -0.88], ["O", -1.43, -1.21, 1.34], ["O", 1.95, 1.0, -0.86], ["O", 0.69, 0.95, 2.06], ["O", 1.24, -1.55, -1.38], ["O", -1.62, -1.2, -1.37], ["O", 1.37, -1.52, 1.32], ["O", -1.94, 1.54, 1.69], ["Hf", 2.38, -0.1, 2.54], ["O", 0.62, 0.93, -3.3], ["Hf", 2.38, -0.09, -2.57], ["Hf", -0.26, -2.42, -2.55], ["Hf", -0.26, -2.46, 2.52], ["Hf", -2.57, -2.46, -0.01], ["O", -3.39, 0.91, -0.75], ["O", -0.79, -3.44, -0.74]], "-2": [["O", -0.9, 1.77, -0.98], ["O", -1.45, -1.25, 1.3], ["O", 0.68, 0.88, 2.07], ["O", 1.94, 1.01, -0.95], ["O", 1.23, -1.56, -1.42], ["O", -1.62, -1.22, -1.41], ["O", 1.35, -1.62, 1.31], ["O", -1.95, 1.5, 1.64], ["Hf", 2.37, -0.15, 2.48], ["Hf", -0.25, -2.48, 2.48], ["Hf", 2.37, -0.11, -2.63], ["O", 0.62, 0.91, -3.38], ["Hf", -0.26, -2.44, -2.59], ["Hf", -0.27, 2.58, 2.46], ["Hf", -2.58, -2.49, -0.06], ["O", -3.41, 0.88, -0.8]]}}}, "notes": {"on all the methods": ["Charges from +2 to −2 were calculated, in a supercell of 96 atoms whose images lie 10.5 Å apart. There, at one mean-value k-point, away from Γ, VASP relaxed 71 defect structures with PBEsol, and then, with r²SCAN, the best at each charge that the defect held. A relaxation stops, often at its first step in the second functional, once it is predicted to gain under 4 meV more in the first or 8 meV in the second (16 after its first step), and that gain is counted. One that runs out of steps may have up to 50 meV left. The size correction (after Kumagai and Oba) uses a static permittivity of 19 to 24 by axis. Of the structures in PBEsol, 24 began from random distortions, at charges of +2, 0, −1 and −2, and nine of these came to no usable end. Where PBEsol left other forms near the best there, the lowest few were relaxed in r²SCAN too. Last, one in PBEsol began from the best structure of a nearby charge. That stage, with its finds carried to nearby charges, lowered the first supercell's own state by 0.51 eV at +2.", "An electron that might trap itself beside it wasn't sought.", "This Ce has no valence electron left to give once the defect's charge is 0, so at +2 the further holes are on the host's atoms.", "Only the nearest neighbours are listed, so longer bonds may be left out.", "Every value leaves out spin–orbit coupling, which in r²SCAN narrows the host's gap by 0.05 eV (1%).", "The host was relaxed with its symmetry kept. On a coarser k-mesh that both codes took, VASP's gap with the supercell's PAW files differs from our DFT code's in HSE06 by −0.092 eV (−1.5%), and in DD-RSH-CAM by −0.169 eV (−2.4%). The conduction-band bottom is set by our DFT code's gap, so depths below it from VASP's cells would change by as much against VASP's own.", "DD-RSH-CAM's share of exact exchange comes from the electronic permittivity in r²SCAN, and wasn't made self-consistent. Fitted to the screening in the random-phase approximation on r²SCAN's bands, its inverse range is 1.53 Å⁻¹.", "The search can still miss a lower structure. In 91 settled defects of a random sample, twelve further random starting structures at each charge that they held lowered the least energy at some Fermi level by over 0.1 eV in 11, in r²SCAN's first supercell. The median of those falls was 0.4 eV (17% of the gap), and the largest 1.9 eV. Counting unstable charges too, 27 of 424 states fell by over 0.1 eV. This record's values include no such further random structures.", "To scale any error here, 0.1 eV is 1.6% of this crystal's gap in HSE06. The tests and other runs of ours that the methods' notes cite mostly used earlier builds of the programs."], "on r²SCAN": ["Aligned by the mean electrostatic potential, HSE06's valence-band top lies 0.73 eV below r²SCAN's, and its conduction-band bottom 0.46 eV above r²SCAN's, whose gap is 4.90 eV with the supercell's settings. Unless it is said below, a deep level stays put while those edges move, so its depth changes by that edge's shift.", "With r²SCAN, VASP also relaxed the states that are stable or nearly so in a larger supercell, of 192 atoms whose images lie 14.3 Å apart, and corrected them likewise. That changed their energies by +0.01 eV at +2, +0.03 eV at +1 with the hole trapped, −0.01 eV at 0, −0.04 eV at −1 and −0.18 eV at −2. The results include those changes, while the structures and the relaxation that follows a capture are the first cell's. Any other charge takes the change of the nearest one that was repeated without a trapped carrier. Counting from the valence-band top, the first cell alone gave (+2/+1) unsettled at 0.30 eV; (+1/0) at 0.64 eV; (0/−1) at 3.72 eV; (−1/−2) at 5.84 eV. Not all of that is settled. A still larger cell might move (−1/−2) by up to as much again, either way.", "At a charge of 0, it has 7 O at 2.12 to 2.39 Å, where Hf had 7 O at 2.03 to 2.24 Å. At a charge of −1, with one unpaired electron and 95% of the atoms' spin on one Ce, it has 7 O at 2.21 to 2.44 Å, where Hf had 7 O at 2.03 to 2.24 Å. At a charge of +2, it has 6 O at 2.11 to 2.33 Å, where Hf had 7 O at 2.03 to 2.24 Å (of which 1 O is now 3.05 Å away), and one O atom has moved 0.8 Å away from the defect's site, and two O have formed a bond of 1.52 Å. At a charge of −2, with two unpaired electrons and 60% of the atoms' spin on one Ce, it has 7 O at 2.21 to 2.48 Å, where Hf had 7 O at 2.03 to 2.24 Å. At a charge of +1 the defect has the localised hole. 65% of its orbital is on one O, with 16% in all on two more O nearby.", "Of that relaxation, 0.31 eV is the correction for the cell's size, mostly for the ions' polarisation beyond it. The motion and its forces are only those within the cell. By the forces that set off that motion, the phonons' mean energy is 73 meV, and so the Huang–Rhys factor is 13. That makes the band 0.61 eV wide at half its height in the cold, and 0.65 eV at 300 K. The two states' parabolas cross 2.0 eV up, which is the classical barrier to capture without light. Any error in HSE06's gap passes into these energies. Stiff modes rule the phonons' mean energy, so the Huang–Rhys factor is a lower bound. This isn't the light of a transition within Ce's own d or f shells, which wasn't calculated. The hole is taken from its band's edge, though by this method it first traps itself in this crystal, by 0.57 eV, which would lower the zero-phonon line by as much. In our tests of an earlier version of this method in GaN, emission peaks were 0.15 to 0.9 eV too low, or 4 to 26% of its gap.", "Where Ce has a partly filled d or f shell, its levels are less sure, since r²SCAN misplaces such a shell. Spin–orbit coupling is left out, though it is strong in the f shell of Ce.", "At a charge of +2, some of the holes are in a bond between the host's own O atoms. In r²SCAN the lowest such bond that we found in the perfect crystal, calculated likewise, has its own level (+2/0) 0.42 eV above the valence-band top. The defect's state in r²SCAN lies only 0.06 eV lower than it would with such holes in such bonds far away, so they are taken as the host's, and that method counts no charge from +2 up. A hole traps itself beside it by 0.60 eV, and in the perfect crystal by 0.57 eV, so the defect hardly binds it, and the energy and levels at a charge of +1 aren't counted. Whether a charge more positive than 0 is stable isn't known, since that turns on an energy that this method can't give.", "These numbers aren't settled, and are only for information. With the Fermi level at the valence-band top, the formation energy came out at −0.14 eV at a charge of +2 and 0.17 eV at +1. A localised carrier's energy is from an orbital of the distorted cell without it, and moves with its band edge from r²SCAN to HSE06. Counted from the valence-band top, the runs put the level (+2/+1) at 0.31 eV and the level (+1/0) at 0.60 eV.", "O₂ is taken as no richer than at 1000 K and 1 bar, and all else is at 0 K. With the Fermi level less than 1.62 eV below the conduction-band bottom its energy is below zero, so it would form until it had pushed the Fermi level back.", "The level (−1/−2) lies inside r²SCAN's own conduction band, and would leave the gap if it moved with that edge to HSE06's. By this method, the last electron at a charge of −2 is bound hardly more deeply, if at all, than one that traps itself in the perfect crystal, which gains 0.36 eV with its self-interaction avoided. So it may belong or pass to the host, and that charge may not be stable. HSE06 often makes so wide a gap too narrow, by a few tenths of an eV or, in the widest, by over 2 eV, so levels may lie further from one edge or both than is given, and one just inside the true gap may be missed. The edges' error also passes into the formation energies of charged states, and of those with a shallow or localised carrier.", "The chemical potentials rest on energies at 0 K in r²SCAN, by our DFT code, of the elements, the host and any competing phases, each relaxed within its symmetry and searched for lower magnetic states in small cells. Those phases were picked from lists of known and predicted crystals by earlier calculations and learned potentials' estimates, so one may have been missed. Unmeasured cells that seem to be only the host with a little of the guest weren't counted.", "The formation energy depends only on the difference between the two chemical potentials, and other pairs may give the same."], "on HSE06": ["Our DFT code then relaxed the perfect cell and five of the defect's structures in HSE06, on the same lattice. The perfect cell's atoms moved by up to 0.01 Å, which gained 0.01 eV, and the defect's structures were given the same moves beforehand. The valence-band top and the gap of 6.09 eV are HSE06's by our DFT code for the crystal's own cell, whose atoms were relaxed likewise, but on a k-mesh and with its symmetry kept. That widened the gap by 0.01 eV.", "The study in r²SCAN has these doubts. At a charge of +2, some of the holes are in a bond between the host's own O atoms. In r²SCAN the lowest such bond that we found in the perfect crystal, calculated likewise, has its own level (+2/0) 0.42 eV above the valence-band top. The defect's state in r²SCAN lies only 0.06 eV lower than it would with such holes in such bonds far away, so they are taken as the host's, and that method counts no charge from +2 up. A hole traps itself beside it by 0.60 eV, and in the perfect crystal by 0.57 eV, so the defect hardly binds it, and the energy and levels at a charge of +1 aren't counted. Whether a charge more positive than 0 is stable isn't known, since that turns on an energy that this method can't give. The hybrid started only from its structures, so a level beside a charge of +1 isn't settled here either.", "At a charge of +2, some of the holes are in a bond between the host's own O atoms. In HSE06 the lowest such bond that we found in the perfect crystal, calculated likewise, has its own level (+2/0) 0.56 eV above the valence-band top. The defect's state in HSE06 lies only 0.05 eV lower than it would with such holes in such bonds far away, so they are taken as the host's, and that method counts no charge from +2 up. Whether a charge more positive than 0 is stable isn't known.", "At each structure's end our DFT code searched for a lower electronic state, with the net spin free. The atoms were held in that search, so it can miss a state that is lower only once they have moved. For the states that count it found none more than 0.03 eV lower.", "With r²SCAN, VASP also relaxed the states that are stable or nearly so in a larger supercell, of 192 atoms whose images lie 14.3 Å apart, and corrected them likewise. That changed their energies by +0.01 eV at +2, +0.03 eV at +1, −0.01 eV at 0, −0.04 eV at −1 and −0.18 eV at −2. HSE06 wasn't run in that cell, and its energies at those charges are given the same changes. A still larger cell might move a level by up to as much again, either way. Any other charge takes the change of the nearest one that was repeated without a trapped carrier. Where its own hole is spread and not trapped, that state takes the change of the one without it.", "As the Fermi level rises through the gap, the defect's charge seems to go from +2 to 0, then −1, then −2. (+2/0) isn't settled, and came out 0.59 eV above the valence-band top and 5.51 eV below the conduction-band bottom. It takes more than one electron at once (negative U), and there the charge +1 lies 0.22 eV higher. (0/−1) lies 3.54 eV above the valence-band top and 2.55 eV below the conduction-band bottom. (−1/−2) lies 5.93 eV above the valence-band top and 0.16 eV below the conduction-band bottom.", "That study's energy at a charge of +1 isn't plain r²SCAN's, whose self-interaction tends to spread a carrier. The trapped hole's energy is taken from its orbital, as calculated in the same structure without that carrier. Not all of that study's levels are settled.", "At a charge of 0, it has 7 O at 2.10 to 2.36 Å, where Hf had 7 O at 2.03 to 2.24 Å. At a charge of −1, with one unpaired electron and 98% of the atoms' spin on one Ce, it has 7 O at 2.20 to 2.42 Å, where Hf had 7 O at 2.03 to 2.24 Å. At a charge of +2, it has 6 O at 2.08 to 2.32 Å, where Hf had 7 O at 2.03 to 2.24 Å (of which 1 O is now 3.08 Å away), and one O atom has moved 0.9 Å away from the defect's site, and two O have formed a bond of 1.47 Å. At a charge of −2, with two unpaired electrons and 57% of the atoms' spin on one Ce, it has 7 O at 2.23 to 2.48 Å, where Hf had 7 O at 2.03 to 2.24 Å.", "The defect's own relaxation in HSE06 gained 0.09 eV at +2, 0.03 eV at +1, 0.02 eV at 0, 0.03 eV at −1 and 0.17 eV at −2. With self-interaction taken out, the study in r²SCAN traps a hole 0.60 eV from the valence-band top, at a charge of +1. Methods can differ by half an eV or more on such a carrier, even on one structure.", "At a charge of −1 the defect can capture a hole from the valence-band top, which frees 3.54 eV. The atoms then move, by 1.4 amu^½ Å in mass-weighted distance, and give 1.00 eV to phonons, so the emission peaks at 2.54 eV. Of that relaxation, 0.33 eV is the correction for the cell's size, mostly for the ions' polarisation beyond it. The motion and its forces are only those within the cell. By the forces that set off that motion, the phonons' mean energy is 75 meV, and so the Huang–Rhys factor is 13. That makes the band 0.64 eV wide at half its height in the cold, and 0.68 eV at 300 K. The two states' parabolas cross 1.6 eV up, which is the classical barrier to capture without light. Any error in HSE06's gap passes into these energies. Stiff modes rule the phonons' mean energy, so the Huang–Rhys factor is a lower bound. This isn't the light of a transition within Ce's own d or f shells, which wasn't calculated. This hybrid's light, as it's calculated here, wasn't checked against measurement.", "Where Ce has a partly filled d or f shell, its levels are less sure, since its starting structures and spins come from semilocal functionals, and a hybrid too can misplace such a shell. Spin–orbit coupling is left out, though it is strong in the f shell of Ce. That near the conduction-band bottom, and at so high a charge, (−1/−2) may not lie in the gap at all, given the error of the correction for the cell's size.", "In the study in r²SCAN, the last electron at a charge of −2 is bound hardly more deeply, if at all, than one that traps itself in the perfect crystal, which gains 0.36 eV with its self-interaction avoided. So it may belong or pass to the host, and that charge may not be stable. HSE06 often makes so wide a gap too narrow, by a few tenths of an eV or, in the widest, by over 2 eV, so levels may lie further from one edge or both than is given, and one just inside the true gap may be missed."], "on DD-RSH-CAM": ["Our DFT code then relaxed the perfect cell and five of the defect's structures in DD-RSH-CAM, on the same lattice. The perfect cell's atoms moved by up to 0.01 Å, which gained 0.03 eV, and the defect's structures were given the same moves beforehand. The valence-band top and the gap of 7.12 eV are DD-RSH-CAM's by our DFT code for the crystal's own cell, whose atoms were relaxed likewise, but on a k-mesh and with its symmetry kept. That widened the gap by 0.03 eV. DD-RSH-CAM's share of exact exchange falls from 100% at short range to 21% at long range, which is the inverse of the crystal's electronic permittivity, and is half way between at 0.3 Å. Where a band edge is made of d levels whose shell isn't full, DD-RSH-CAM's gap can be far too wide: by 1 to 3 eV in the monoxides from MnO to NiO (Liu et al., 2020, J. Phys.: Condens. Matter 32, 015502). In our tests it is 0.7 eV too wide in TiO₂, whose shell is empty, and in LiCoO₂, whose cobalt has no moment, it is 6.5 eV where HSE06 gives 4.2.", "The study in r²SCAN has these doubts. At a charge of +2, some of the holes are in a bond between the host's own O atoms. In r²SCAN the lowest such bond that we found in the perfect crystal, calculated likewise, has its own level (+2/0) 0.42 eV above the valence-band top. The defect's state in r²SCAN lies only 0.06 eV lower than it would with such holes in such bonds far away, so they are taken as the host's, and that method counts no charge from +2 up. A hole traps itself beside it by 0.60 eV, and in the perfect crystal by 0.57 eV, so the defect hardly binds it, and the energy and levels at a charge of +1 aren't counted. Whether a charge more positive than 0 is stable isn't known, since that turns on an energy that this method can't give. The hybrid started only from its structures, so a level beside a charge of +1 isn't settled here either.", "At a charge of +2, some of the holes are in a bond between the host's own O atoms. In DD-RSH-CAM the lowest such bond that we found in the perfect crystal, calculated likewise, has its own level (+2/0) 1.28 eV above the valence-band top. The defect's state in DD-RSH-CAM lies about as low as it would with such holes in such bonds far away, so they are taken as the host's, and that method counts no charge from +2 up. Whether a charge more positive than 0 is stable isn't known.", "At each structure's end our DFT code searched for a lower electronic state, with the net spin free. The atoms were held in that search, so it can miss a state that is lower only once they have moved. For the states that count it found none more than 0.03 eV lower.", "With r²SCAN, VASP also relaxed the states that are stable or nearly so in a larger supercell, of 192 atoms whose images lie 14.3 Å apart, and corrected them likewise. That changed their energies by +0.01 eV at +2, +0.03 eV at +1, −0.01 eV at 0, −0.04 eV at −1 and −0.18 eV at −2. DD-RSH-CAM wasn't run in that cell, and its energies at those charges are given the same changes. A still larger cell might move a level by up to as much again, either way. Any other charge takes the change of the nearest one that was repeated without a trapped carrier. Where its own hole is spread and not trapped, that state takes the change of the one without it.", "As the Fermi level rises through the gap, the defect's charge seems to go from +2 to 0, then −1, then −2. (+2/0) isn't settled, and came out 1.27 eV above the valence-band top and 5.85 eV below the conduction-band bottom. It takes more than one electron at once, but there the charge +1 lies 0.09 eV higher, so near that a negative U isn't shown. (0/−1) lies 4.32 eV above the valence-band top and 2.81 eV below the conduction-band bottom. (−1/−2) lies 6.63 eV above the valence-band top and 0.49 eV below the conduction-band bottom.", "That puts (+1/0) 5.48 eV, (0/−1) 2.39 eV and (−1/−2) 0.38 eV below HSE06's conduction-band bottom. That study's energy at a charge of +1 isn't plain r²SCAN's, whose self-interaction tends to spread a carrier. The trapped hole's energy is taken from its orbital, as calculated in the same structure without that carrier. Not all of that study's levels are settled.", "At a charge of 0, it has 7 O at 2.10 to 2.36 Å, where Hf had 7 O at 2.03 to 2.25 Å. At a charge of −1, with one unpaired electron and 98% of the atoms' spin on one Ce, it has 7 O at 2.19 to 2.43 Å, where Hf had 7 O at 2.03 to 2.25 Å. At a charge of +2, it has 6 O at 2.09 to 2.33 Å, where Hf had 7 O at 2.03 to 2.25 Å (of which 1 O is now 3.13 Å away), and one O atom has moved 0.9 Å away from the defect's site, and two O have formed a bond of 1.45 Å. At a charge of −2, with two unpaired electrons and 57% of the atoms' spin on one Ce, it has 7 O at 2.23 to 2.49 Å, where Hf had 7 O at 2.03 to 2.25 Å.", "The defect's own relaxation in DD-RSH-CAM gained 0.12 eV at +2, 0.06 eV at +1, 0.04 eV at 0, 0.02 eV at −1 and 0.20 eV at −2. With self-interaction taken out, the study in r²SCAN traps a hole 0.60 eV from the valence-band top, at a charge of +1. Methods can differ by half an eV or more on such a carrier, even on one structure.", "At a charge of −1 the defect can capture a hole from the valence-band top, which frees 4.32 eV. The atoms then move, by 1.5 amu^½ Å in mass-weighted distance, and give 1.14 eV to phonons, so the emission peaks at 3.17 eV. Of that relaxation, 0.34 eV is the correction for the cell's size, mostly for the ions' polarisation beyond it. The motion and its forces are only those within the cell. By the forces that set off that motion, the phonons' mean energy is 76 meV, and so the Huang–Rhys factor is 15. That makes the band 0.69 eV wide at half its height in the cold, and 0.73 eV at 300 K. The two states' parabolas cross 2.2 eV up, which is the classical barrier to capture without light. Any error in DD-RSH-CAM's gap passes into these energies. Stiff modes rule the phonons' mean energy, so the Huang–Rhys factor is a lower bound. This isn't the light of a transition within Ce's own d or f shells, which wasn't calculated. This hybrid's light, as it's calculated here, wasn't checked against measurement.", "Where Ce has a partly filled d or f shell, its levels are less sure, since its starting structures and spins come from semilocal functionals, and a hybrid too can misplace such a shell. Spin–orbit coupling is left out, though it is strong in the f shell of Ce.", "In the study in r²SCAN, the last electron at a charge of −2 is bound hardly more deeply, if at all, than one that traps itself in the perfect crystal, which gains 0.36 eV with its self-interaction avoided. So it may belong or pass to the host, and that charge may not be stable."]}, "run_times": ["HSE06 single point, with a search for lower states, in our DFT code, 2 runs (96 atoms): 877 to 1,000 s each on 8 vCPUs (AMD EPYC, Intel Xeon).", "HSE06 relaxation, with a search for lower states, in our DFT code, 6 runs (96 atoms): 593 to 5,376 s each on 8 vCPUs (AMD EPYC).", "HSE06 band edges of the host in our DFT code (12 atoms): 23 s on 16 vCPUs (AMD EPYC).", "HSE06 relaxation of the host's own cell in our DFT code (12 atoms): 108 s on 8 vCPUs (Intel Xeon).", "HSE06 band edges of the host in our DFT code (12 atoms): 85 s on 8 vCPUs (Intel Xeon).", "DD-RSH-CAM single point, with a search for lower states, in our DFT code, 2 runs (96 atoms): 1,168 to 1,648 s each on 8 vCPUs (AMD EPYC, Intel Xeon).", "DD-RSH-CAM relaxation, with a search for lower states, in our DFT code, 6 runs (96 atoms): 1,048 to 26,993 s each on 8 vCPUs (AMD EPYC, Intel Xeon).", "DD-RSH-CAM band edges of the host in our DFT code (12 atoms): 36 s on 16 vCPUs (AMD EPYC).", "DD-RSH-CAM relaxation of the host's own cell in our DFT code (12 atoms): 129 s on 8 vCPUs (AMD EPYC).", "DD-RSH-CAM band edges of the host in our DFT code (12 atoms): 186 s on 8 vCPUs (Intel Xeon).", "HSE06 single point of a reference in our DFT code, 2 runs (1 to 2 atoms): 25 to 61 s each on 8 vCPUs (AMD EPYC).", "r²SCAN single point, with a search for lower states, in our DFT code, 6 runs (96 atoms): 124 to 264 s each on 8 vCPUs (AMD EPYC, Intel Xeon).", "r²SCAN single point of a reference in our DFT code, 2 runs (1 to 2 atoms): 3 to 7 s each on 8 vCPUs (AMD EPYC).", "G₀W₀ of the host in our DFT code (12 atoms): 14 s on 16 vCPUs (AMD EPYC).", "G₀W₀ of a doped supercell in our DFT code (96 atoms): 376 s on 16 vCPUs (Intel Xeon)."]}